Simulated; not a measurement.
{"material": "Mo on α-Ga₂O₃(0001)", "family": "contacts to zinc oxide and gallium oxide", "design": {"semiconductor": "alpha-Ga2O3", "face": "(0001)", "contact": "Mo"}, "name": "Mo on α-Ga₂O₃(0001)", "semiconductor": "alpha-Ga2O3", "semiconductor_face": "(0001)", "contact": "Mo", "contact_structure": "bcc", "contact_space_group": "Im-3m", "spin": "none, so any magnetic order is left out", "terminating_element": null, "segregated_element": null, "method": "Periodic cells of alternating semiconductor and contact, each with two interfaces and its own orientation of the contact, which takes the strain. The learned potential PET-MAD chose each cell's endings and arrangement. Our DFT code then relaxed all but the semiconductor's middle in r²SCAN (PAW, 480 eV). A barrier joins r²SCAN's Fermi level to the bulk's HSE06 band edges through the electrostatic potential in that middle, with spin–orbit coupling in the valence edge. It and the interface energy are means of the cell's two interfaces. The interface energy is against the bulk semiconductor and the strained contact, whose strain energy is the learned potential's, at the chemical potentials given, which are in the middle of any range that is left free, and against the pure element for any added atoms. That with no reservoir has each cell at the potentials that favour it least, of those that the two crystals allow. A relaxation has settled once its forces are under 0.12 eV/Å and the next step promises under 0.03 eV, or once they are under 0.35 eV/Å and two steps have gained under 0.03 eV.", "check_against_measurements": {"summary": "This method failed its comparison with measurements on such contacts. Against published electron barriers of 28 contacts on ZnO and β-Ga₂O₃, it was 0.57 eV off (root mean square), and 0.28 eV too low on average. The difference between two contacts was 0.75 eV off, which is worse than the 0.25 eV of predicting none, as it makes barriers vary with the metal far more than measured ones do. Compounds and interface energies are unchecked. That comparison came before the search was made to favour stoichiometric faces, and a rerun of most of its cases was still worse than predicting none. The calculated gaps of ZnO and β-Ga₂O₃ are only 2.50 and 4.19 eV, against a measured 3.35 (as quoted in Allen's thesis, University of Canterbury, 2008) and 4.88 (as quoted by Mock et al., Physical Review B 96, 245205, 2017), so hole barriers are probably too low. So these values are this method's, and aren't known to be a real contact's.", "properties": {}}, "notes": ["with one cell, the barrier is that of the arrangement found, and another search could give a different one", "every interface is clean and at 0 K; the search lets the outer 3 to 4 Å of each crystal mix, which for a reactive metal can take up most or all of the contact, as that may be only 11 Å thick", "the search is short and can miss the lowest arrangement, and the barriers have no image lowering or band bending", "the k-mesh is shifted to leave out the zone's centre, so states at a band's very edge aren't sampled; a negative barrier means that the Fermi level lies in the band, and its size is rough", "VASP supplied the band edges' small steps from the k-mesh to the true extrema, and the spin–orbit shift", "in choosing the cells, any more or less O than a stoichiometric face has was priced at whichever end of the semiconductor's range of chemical potentials favours it least"], "caution": "Some of these results are doubtful; see the notes after them.", "electron_barrier_eV": -0.17, "hole_barrier_eV": 4.8, "hse06_band_gap_eV": 4.62, "interface_energy_J_per_m2": 0.33, "interface_energy_with_no_reservoir_J_per_m2": 2.26, "values_are": "means over the cells", "cells_without_a_result": 0, "barrier_standard_error_eV": 0.27, "barrier_standard_error_is": "from the 0.27 eV by which such a contact's cells usually scatter", "chemical_potentials_against_the_elements_eV": {"Ga": -2.59, "O": -1.72, "Mo": 0.0}, "cells": [{"contact_face": "(110)", "contact_strains_percent": [-3.1, -5.1], "area_angstrom2": 64.5, "formula": "Ga60Mo58O99", "electron_barrier_eV": -0.17, "hole_barrier_eV": 4.8, "interface_energy_J_per_m2": 0.33, "rough_electron_barriers_at_the_semiconductors_upper_and_lower_faces_from_the_field_in_its_middle_eV": [-0.09, -0.26], "k_mesh": [6, 2, 1], "largest_force_eV_per_angstrom": 0.068, "relaxation_settled": true, "thickest_mixed_layer_angstrom": 0.0, "contact_atoms": 58, "contact_atoms_over_3.6_angstrom_from_the_semiconductors": 40, "structure_from_the_learned_potential": {"lattice_angstrom": [[4.984, 0.0, 0.0], [-2.492, 12.95, 0.0], [-0.092, 1.386, 37.242]], "species": ["Mo", "Mo", "Mo", "Mo", "Mo", "Mo", "Mo", "Mo", "Mo", "Mo", "Mo", "Mo", "Mo", "Mo", "Mo", "Mo", "Mo", "Mo", "Mo", "O", "O", "O", "O", "O", "O", "O", "O", "O", "Ga", "Ga", "Ga", "Ga", "Ga", "Ga", "O", "O", "O", "O", "O", "O", "O", "O", "O", "Ga", "Ga", "Ga", "Ga", "Ga", "Ga", "O", "O", "O", "O", "O", "O", "O", "O", "O", "Ga", "Ga", "Ga", "Ga", "Ga", "Ga", "O", "O", "O", "O", "O", "O", "O", "O", "O", "Ga", "Ga", "Ga", "Ga", "Ga", "Ga", "O", "O", "O", "O", "O", "O", "O", "O", "O", "Ga", "Ga", "Ga", "Ga", "Ga", "Ga", "O", "O", "O", "O", "O", "O", "O", "O", "O", "Ga", "Ga", "Ga", "Ga", "Ga", "Ga", "O", "O", "O", "O", "O", "O", "O", "O", "O", "Ga", "Ga", "Ga", "Ga", "Ga", "Ga", "O", "O", "O", "O", "O", "O", "O", "O", "O", "Ga", "Ga", "Ga", "Ga", "Ga", "Ga", "O", "O", "O", "O", "O", "O", "O", "O", "O", "Ga", "Ga", "Ga", "Ga", "Ga", "Ga", "O", "O", "O", "O", "O", "O", "O", "O", "O", "Ga", "Ga", "Ga", "Ga", "Ga", "Ga", "O", "O", "O", "O", "O", "O", "O", "O", "O", "Mo", "Mo", "Mo", "Mo", "Mo", "Mo", "Mo", "Mo", "Mo", "Mo", "Mo", "Mo", "Mo", "Mo", "Mo", "Mo", "Mo", "Mo", "Mo", "Mo", "Mo", "Mo", "Mo", "Mo", "Mo", "Mo", "Mo", "Mo", "Mo", "Mo", "Mo", "Mo", "Mo", "Mo", "Mo", "Mo", "Mo", "Mo", "Mo"], "cartesian_positions_angstrom": [[-0.346, 9.022, -15.272], [1.817, 10.347, -15.16], [1.213, 12.928, -15.192], [0.976, 1.267, -15.174], [2.837, 5.151, -15.082], [3.245, 2.546, -15.107], [0.541, 3.838, -15.079], [0.148, 6.457, -15.073], [2.403, 7.766, -15.096], [-0.99, 11.621, -15.124], [-1.115, 7.182, -12.952], [1.717, 2.949, -12.838], [4.095, 4.329, -12.823], [1.503, 5.718, -12.816], [1.774, 11.615, -12.863], [-0.795, 9.957, -12.871], [4.296, 1.422, -12.825], [1.288, 8.508, -12.818], [-0.753, 12.973, -12.837], [3.063, 8.677, -11.507], [-1.541, 11.468, -11.448], [0.936, 1.613, -11.377], [3.282, 0.043, -11.393], [3.473, 2.8, -11.37], [0.693, 4.312, -11.34], [0.855, 10.288, -11.407], [3.342, 5.882, -11.362], [1.008, 7.097, -11.202], [2.488, 10.078, -10.294], [2.533, 1.462, -10.244], [-0.044, 5.793, -10.232], [0.025, 2.908, -9.91], [0.012, 11.515, -9.945], [2.438, 7.18, -9.868], [-0.945, 10.086, -9.104], [1.752, 0.098, -9.07], [1.727, 11.418, -9.08], [4.065, 1.47, -9.035], [-0.827, 7.123, -9.045], [1.73, 2.775, -9.03], [-0.768, 4.424, -9.024], [1.727, 8.77, -9.028], [1.502, 5.758, -8.965], [0.02, 0.003, -8.175], [-0.021, 8.65, -8.162], [2.5, 4.319, -8.134], [2.471, 10.072, -7.499], [0.021, 5.747, -7.454], [2.504, 1.443, -7.468], [-1.726, 11.643, -6.807], [3.268, 3.015, -6.771], [0.73, 9.96, -6.794], [0.989, 12.932, -6.794], [3.249, 5.637, -6.77], [-1.518, 8.634, -6.788], [0.754, 1.309, -6.786], [0.762, 7.346, -6.78], [0.991, 4.292, -6.753], [2.494, 7.202, -5.896], [-0.007, 11.514, -5.899], [0.004, 2.869, -5.886], [2.493, 4.317, -5.279], [-0.0, 8.636, -5.294], [4.982, -0.006, -5.301], [-0.749, 4.193, -4.521], [1.725, 5.891, -4.528], [-0.976, 7.188, -4.528], [1.743, 8.516, -4.532], [-0.768, 10.205, -4.531], [1.516, 11.499, -4.534], [-0.75, 12.828, -4.537], [4.218, 1.565, -4.532], [1.518, 2.863, -4.522], [0.0, 5.755, -3.657], [2.492, 10.072, -3.657], [2.492, 1.439, -3.657], [2.492, 7.194, -3.064], [0.0, 11.511, -3.064], [0.0, 2.878, -3.064], [3.249, 8.761, -2.24], [0.757, 7.066, -2.24], [3.471, 5.755, -2.24], [3.249, 0.128, -2.24], [-1.736, 11.382, -2.24], [0.979, 10.072, -2.24], [0.757, 4.445, -2.24], [3.249, 2.75, -2.24], [0.979, 1.439, -2.24], [0.0, 8.633, -1.417], [0.0, 0.0, -1.417], [2.492, 4.316, -1.417], [0.0, 5.755, -0.823], [2.492, 10.072, -0.823], [2.492, 1.439, -0.823], [1.736, 5.627, 0.0], [-0.757, 7.322, 0.0], [1.513, 8.633, 0.0], [-0.757, 9.944, 0.0], [1.736, 11.639, 0.0], [-0.979, 12.95, 0.0], [4.228, 1.311, 0.0], [1.736, 3.006, 0.0], [4.005, 4.316, 0.0], [2.492, 7.194, 0.823], [0.0, 11.511, 0.823], [0.0, 2.878, 0.823], [0.0, 8.633, 1.417], [2.492, 12.95, 1.417], [2.492, 4.316, 1.417], [0.757, 10.2, 2.24], [3.249, 8.505, 2.24], [0.979, 7.194, 2.24], [0.757, 1.567, 2.24], [0.757, 12.821, 2.24], [-1.513, 11.511, 2.24], [3.249, 5.884, 2.24], [0.757, 4.188, 2.24], [3.471, 2.878, 2.24], [2.492, 10.072, 3.064], [2.492, 1.439, 3.064], [0.0, 5.755, 3.064], [2.492, 7.194, 3.657], [0.0, 11.511, 3.657], [0.0, 2.878, 3.657], [-0.765, 7.068, 4.536], [1.745, 8.751, 4.537], [-0.973, 10.079, 4.532], [1.73, 11.373, 4.523], [1.743, 0.118, 4.521], [4.008, 1.447, 4.519], [1.725, 2.746, 4.518], [-0.753, 4.445, 4.524], [1.517, 5.769, 4.528], [0.003, 8.636, 5.304], [2.494, 12.949, 5.287], [2.487, 4.312, 5.286], [2.494, 10.072, 5.897], [2.499, 1.435, 5.89], [-0.005, 5.758, 5.895], [3.241, 3.011, 6.753], [0.995, 12.949, 6.757], [0.775, 1.296, 6.758], [0.979, 4.336, 6.766], [-1.739, 11.626, 6.78], [3.252, 5.634, 6.795], [-1.506, 8.647, 6.8], [0.74, 7.317, 6.8], [0.772, 9.929, 6.794], [0.002, 2.871, 7.463], [2.488, 7.205, 7.489], [0.008, 11.515, 7.48], [2.491, 4.329, 8.143], [-2.474, 12.935, 8.146], [0.001, 8.624, 8.18], [4.211, 1.525, 8.973], [1.542, 2.885, 8.984], [-0.721, 12.842, 9.007], [-0.772, 4.202, 9.02], [1.74, 8.53, 9.062], [-0.766, 10.174, 9.056], [-0.94, 7.166, 9.084], [1.562, 11.494, 9.058], [1.696, 5.854, 9.09], [2.516, 1.476, 9.898], [-0.027, 5.697, 9.928], [2.51, 10.076, 9.935], [0.042, 2.825, 10.221], [2.482, 7.193, 10.276], [0.007, 11.525, 10.254], [1.066, 1.535, 11.227], [3.458, 2.656, 11.253], [3.229, 8.685, 11.368], [-1.622, 11.369, 11.366], [0.543, 4.383, 11.414], [3.382, 5.909, 11.438], [0.94, 10.179, 11.406], [0.919, 7.12, 11.486], [0.647, 12.913, 11.457], [3.808, 4.135, 12.794], [1.379, 0.056, 12.795], [1.676, 5.595, 12.866], [-0.728, 7.262, 12.86], [1.706, 8.657, 12.858], [-0.781, 9.999, 12.844], [1.673, 11.536, 12.874], [3.762, 1.386, 12.952], [1.175, 2.784, 12.996], [-0.91, 5.916, 15.131], [0.34, 12.341, 15.081], [-1.927, 11.051, 15.11], [0.138, 0.721, 15.111], [1.283, 7.177, 15.163], [2.412, 2.025, 15.12], [0.779, 9.768, 15.173], [-1.482, 8.483, 15.205], [-0.327, 3.327, 15.196], [1.909, 4.603, 15.278], [3.72, 1.353, 17.433], [1.468, 0.061, 17.408], [3.221, 3.952, 17.512], [0.976, 2.646, 17.495], [2.703, 6.535, 17.531], [0.466, 5.256, 17.535], [2.196, 9.116, 17.474], [-0.044, 7.81, 17.491], [1.71, 11.714, 17.426], [-0.539, 10.418, 17.455], [2.315, 1.991, 19.773], [0.074, 0.692, 19.75], [1.834, 4.594, 19.82], [-0.418, 3.294, 19.794], [1.356, 7.188, 19.854], [-0.899, 5.889, 19.854], [0.858, 9.767, 19.752], [-1.388, 8.467, 19.788], [0.333, 12.37, 19.72], [-1.9, 11.074, 19.744]]}, "structure_relaxed_in_r2scan": {"lattice_angstrom": [[4.984, 0.0, 0.0], [-2.492, 12.95, 0.0], [-0.069, 1.377, 37.196]], "species": ["Mo", "Mo", "Mo", "Mo", "Mo", "Mo", "Mo", "Mo", "Mo", "Mo", "Mo", "Mo", "Mo", "Mo", "Mo", "Mo", "Mo", "Mo", "Mo", "O", "O", "O", "O", "O", "O", "O", "O", "O", "Ga", "Ga", "Ga", "Ga", "Ga", "Ga", "O", "O", "O", "O", "O", "O", "O", "O", "O", "Ga", "Ga", "Ga", "Ga", "Ga", "Ga", "O", "O", "O", "O", "O", "O", "O", "O", "O", "Ga", "Ga", "Ga", "Ga", "Ga", "Ga", "O", "O", "O", "O", "O", "O", "O", "O", "O", "Ga", "Ga", "Ga", "Ga", "Ga", "Ga", "O", "O", "O", "O", "O", "O", "O", "O", "O", "Ga", "Ga", "Ga", "Ga", "Ga", "Ga", "O", "O", "O", "O", "O", "O", "O", "O", "O", "Ga", "Ga", "Ga", "Ga", "Ga", "Ga", "O", "O", "O", "O", "O", "O", "O", "O", "O", "Ga", "Ga", "Ga", "Ga", "Ga", "Ga", "O", "O", "O", "O", "O", "O", "O", "O", "O", "Ga", "Ga", "Ga", "Ga", "Ga", "Ga", "O", "O", "O", "O", "O", "O", "O", "O", "O", "Ga", "Ga", "Ga", "Ga", "Ga", "Ga", "O", "O", "O", "O", "O", "O", "O", "O", "O", "Ga", "Ga", "Ga", "Ga", "Ga", "Ga", "O", "O", "O", "O", "O", "O", "O", "O", "O", "Mo", "Mo", "Mo", "Mo", "Mo", "Mo", "Mo", "Mo", "Mo", "Mo", "Mo", "Mo", "Mo", "Mo", "Mo", "Mo", "Mo", "Mo", "Mo", "Mo", "Mo", "Mo", "Mo", "Mo", "Mo", "Mo", "Mo", "Mo", "Mo", "Mo", "Mo", "Mo", "Mo", "Mo", "Mo", "Mo", "Mo", "Mo", "Mo"], "cartesian_positions_angstrom": [[-0.43, 8.978, -15.217], [1.77, 10.289, -15.134], [1.188, 12.86, -15.145], [0.943, 1.202, -15.154], [2.762, 5.064, -15.092], [3.201, 2.47, -15.085], [0.48, 3.751, -15.056], [0.062, 6.373, -15.056], [2.314, 7.688, -15.094], [-1.016, 11.562, -15.094], [-1.243, 7.154, -13.006], [1.713, 2.935, -12.82], [4.067, 4.32, -12.768], [1.472, 5.671, -12.811], [1.748, 11.523, -12.842], [-0.814, 9.883, -12.788], [4.3, 1.45, -12.806], [1.237, 8.498, -12.739], [-0.759, 12.925, -12.851], [3.004, 8.645, -11.385], [-1.536, 11.43, -11.343], [0.924, 1.642, -11.293], [3.24, 0.02, -11.338], [3.485, 2.775, -11.309], [0.659, 4.301, -11.285], [0.851, 10.279, -11.33], [3.361, 5.89, -11.297], [1.007, 7.053, -11.168], [2.476, 10.095, -10.246], [2.528, 1.454, -10.238], [-0.035, 5.79, -10.21], [0.03, 2.896, -9.917], [-0.008, 11.53, -9.963], [2.47, 7.193, -9.91], [-0.96, 10.1, -9.011], [1.751, 0.107, -8.998], [1.701, 11.415, -9.001], [4.047, 1.469, -8.972], [-0.818, 7.106, -8.969], [1.732, 2.768, -8.966], [-0.747, 4.423, -8.957], [1.732, 8.763, -8.957], [1.517, 5.771, -8.915], [0.012, 0.004, -8.177], [-0.014, 8.651, -8.165], [2.503, 4.325, -8.147], [2.478, 10.071, -7.509], [0.018, 5.751, -7.48], [2.501, 1.446, -7.501], [-1.74, 11.642, -6.744], [3.255, 3.009, -6.718], [0.742, 9.954, -6.732], [0.985, 12.951, -6.735], [3.257, 5.63, -6.716], [-1.511, 8.646, -6.727], [0.76, 1.307, -6.736], [0.753, 7.336, -6.72], [0.992, 4.309, -6.704], [2.495, 7.201, -5.9], [-0.005, 11.519, -5.903], [0.005, 2.873, -5.895], [2.495, 4.317, -5.295], [0.0, 8.638, -5.304], [4.981, -0.001, -5.312], [-0.754, 4.188, -4.481], [1.734, 5.887, -4.486], [-0.979, 7.197, -4.487], [1.737, 8.51, -4.489], [-0.76, 10.206, -4.49], [1.514, 11.51, -4.492], [-0.758, 12.823, -4.493], [4.227, 1.566, -4.49], [1.515, 2.873, -4.484], [0.0, 5.755, -3.657], [2.492, 10.072, -3.657], [2.492, 1.439, -3.657], [2.492, 7.194, -3.064], [0.0, 11.511, -3.064], [0.0, 2.878, -3.064], [3.249, 8.761, -2.24], [0.757, 7.066, -2.24], [3.471, 5.755, -2.24], [3.249, 0.128, -2.24], [-1.736, 11.382, -2.24], [0.979, 10.072, -2.24], [0.757, 4.445, -2.24], [3.249, 2.75, -2.24], [0.979, 1.439, -2.24], [0.0, 8.633, -1.417], [0.0, 0.0, -1.417], [2.492, 4.316, -1.417], [0.0, 5.755, -0.823], [2.492, 10.072, -0.823], [2.492, 1.439, -0.823], [1.736, 5.627, 0.0], [-0.757, 7.322, 0.0], [1.513, 8.633, 0.0], [-0.757, 9.944, 0.0], [1.736, 11.639, 0.0], [-0.979, 12.95, 0.0], [4.228, 1.311, 0.0], [1.736, 3.006, 0.0], [4.005, 4.316, 0.0], [2.492, 7.194, 0.823], [0.0, 11.511, 0.823], [0.0, 2.878, 0.823], [0.0, 8.633, 1.417], [2.492, 12.95, 1.417], [2.492, 4.316, 1.417], [0.757, 10.2, 2.24], [3.249, 8.505, 2.24], [0.979, 7.194, 2.24], [0.757, 1.567, 2.24], [0.757, 12.821, 2.24], [-1.513, 11.511, 2.24], [3.249, 5.884, 2.24], [0.757, 4.188, 2.24], [3.471, 2.878, 2.24], [2.492, 10.072, 3.064], [2.492, 1.439, 3.064], [0.0, 5.755, 3.064], [2.492, 7.194, 3.657], [0.0, 11.511, 3.657], [0.0, 2.878, 3.657], [-0.756, 7.072, 4.492], [1.739, 8.76, 4.494], [-0.975, 10.073, 4.491], [1.738, 11.377, 4.484], [1.736, 0.125, 4.48], [4.008, 1.44, 4.477], [1.734, 2.75, 4.476], [-0.755, 4.451, 4.483], [1.514, 5.762, 4.484], [0.003, 8.638, 5.315], [2.494, 12.952, 5.3], [2.489, 4.316, 5.297], [2.497, 10.074, 5.903], [2.502, 1.44, 5.895], [-0.002, 5.766, 5.9], [3.254, 3.018, 6.694], [0.994, 12.942, 6.705], [0.77, 1.308, 6.71], [0.982, 4.33, 6.708], [-1.728, 11.642, 6.725], [3.245, 5.642, 6.731], [-1.511, 8.636, 6.742], [0.75, 7.336, 6.743], [0.766, 9.939, 6.741], [0.001, 2.882, 7.488], [2.488, 7.203, 7.517], [0.014, 11.519, 7.497], [2.498, 4.344, 8.145], [-2.462, 12.944, 8.155], [-0.003, 8.633, 8.182], [4.223, 1.542, 8.913], [1.551, 2.89, 8.924], [-0.704, 12.842, 8.944], [-0.754, 4.213, 8.935], [1.738, 8.544, 9.002], [-0.776, 10.187, 8.985], [-0.965, 7.178, 9.006], [1.561, 11.498, 8.996], [1.696, 5.884, 9.0], [2.541, 1.484, 9.895], [-0.036, 5.727, 9.93], [2.505, 10.085, 9.951], [0.082, 2.846, 10.223], [2.46, 7.216, 10.261], [0.008, 11.516, 10.227], [1.08, 1.526, 11.144], [3.49, 2.625, 11.198], [3.218, 8.694, 11.33], [-1.609, 11.352, 11.302], [0.487, 4.416, 11.316], [3.366, 5.91, 11.347], [0.948, 10.174, 11.323], [0.889, 7.083, 11.392], [0.62, 12.892, 11.426], [3.705, 4.14, 12.72], [1.355, 0.078, 12.738], [1.641, 5.527, 12.776], [-0.767, 7.176, 12.84], [1.722, 8.657, 12.855], [-0.776, 10.027, 12.811], [1.639, 11.51, 12.85], [3.716, 1.345, 12.941], [1.115, 2.706, 13.089], [-0.93, 5.849, 15.125], [0.293, 12.25, 15.06], [-1.974, 10.958, 15.074], [0.077, 0.626, 15.118], [1.257, 7.097, 15.114], [2.342, 1.92, 15.125], [0.743, 9.677, 15.156], [-1.503, 8.399, 15.159], [-0.399, 3.268, 15.177], [1.853, 4.537, 15.211], [3.679, 1.281, 17.424], [1.435, -0.019, 17.4], [3.172, 3.862, 17.488], [0.934, 2.574, 17.481], [2.671, 6.457, 17.505], [0.42, 5.172, 17.514], [2.18, 9.044, 17.453], [-0.058, 7.744, 17.476], [1.68, 11.637, 17.406], [-0.566, 10.347, 17.433], [2.309, 1.919, 19.751], [0.059, 0.621, 19.72], [1.812, 4.518, 19.787], [-0.435, 3.223, 19.764], [1.32, 7.112, 19.815], [-0.926, 5.817, 19.816], [0.813, 9.688, 19.729], [-1.427, 8.402, 19.756], [0.3, 12.289, 19.699], [-1.944, 10.985, 19.724]]}}], "notes_on_the_results": {"notes": ["in cell 1 the two interfaces together hold much more O than the semiconductor's formula gives, as the search could add and remove atoms; a real contact with less O to draw on could have another barrier", "at electron barriers under 0.27 eV the Fermi level is inside r²SCAN's own conduction band, whose electrons may hold the barrier up", "the search could add or remove atoms at the chemical potentials given, as if from a reservoir, and the interface energy includes what that gained; had the two crystals been their only source, with pure elements left over, the same cells would give 2.26 J/m², or less if those elements reacted in turn"]}, "run_times": ["structure search with the learned potential PET-MAD (217 atoms): 1,186 s on 16 vCPUs (AMD EPYC).", "r²SCAN relaxation in our DFT code (217 atoms): 1,743 s on 16 vCPUs (Intel Xeon).", "r²SCAN single point in our DFT code (217 atoms): 2,392 s on 16 vCPUs (Intel Xeon)."]}